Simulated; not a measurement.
{"formula": "LaPt2Si2", "space_group": "P4/nmm", "property": "electron–phonon coupling and superconductivity", "method": {"name": "An attempt at harmonic phonons and their coupling to the electrons by linear response in r²SCAN, without spin–orbit coupling", "program": "dft", "known_error": "In our tests, several metals that have been made had an imaginary phonon in PBEsol, and of the 48 that didn't, three had one in r²SCAN."}, "values": {"electron_phonon_coupling_lambda": null, "superconducting_temperature_K": null}, "structure": {"origin_choice": 2, "cell": {"a": 4.311, "c": 9.848}, "sites": [["La", "2c", 0.25, 0.25, 0.2565], ["Pt", "2a", 0.75, 0.25, 0], ["Pt", "2c", 0.25, 0.25, 0.6198], ["Si", "2b", 0.75, 0.25, 0.5], ["Si", "2c", 0.25, 0.25, 0.8718]], "relaxed_in": "r²SCAN", "starting_structure": "a calculated one from the Materials Project"}, "measured": ["The measured superconducting critical temperature is 1.77 K, with a charge-density wave that sets in at 122 K (quoted by Landaeta et al., arXiv:2204.07740, 2022)."], "ground_state": {"method": "r²SCAN", "program": "dft", "energy_above_hull_meV_per_atom": 0, "magnetic_order": "none"}, "notes_on_the_results": {"notes": ["No value is given. In r²SCAN it has an imaginary harmonic phonon, of 4.1i meV at q = (0.25, 0.25, 0.5) in the reciprocal axes of the cell that is given. The crystal may distort, or be held by its atoms' own motion, or the functional may be wrong. A mode this small can also come from too few k-points. In that phonon, Pt has 79% of the atoms' mean square displacement and Si 21%. That displacement is 100% in the plane of a and b. Of the mean square motion between Pt and its nearest neighbours (Si), 15% is along the bonds and the rest across them. Spin–orbit coupling is left out, which may matter with Pt."]}, "run_times": {"this_property": ["r²SCAN single point, 2 runs (10 atoms): 6 s (64 k-points) and 13 s (486 k-points) on 4 vCPUs (AMD EPYC).", "r²SCAN relaxation (10 atoms, 196 k-points, 3 steps): 14 s on 4 vCPUs (AMD EPYC).", "r²SCAN DFPT electron–phonon coupling with its ground state, Boltzmann resistivity and Eliashberg equations, stopped early after an imaginary phonon (10 atoms, 216 k-points, 8-point q-mesh): 94 s on 60 vCPUs (Intel Xeon).", "Together these used 96 vCPU-minutes."]}}